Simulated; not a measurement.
{"formula": "YCo2Al2", "space_group": "I4/mmm", "property": "orbital make-up of the electronic states", "method": {"name": "r²SCAN, with Löwdin's projections of the states", "program": "our DFT code", "known_error": "In our tests on 61 crystals, our DFT code and VASP agreed within 0.05 eV on a centre and 1 point on a share nine times in ten, but another choice of orbitals often changes a share by 10 to 60% of itself, and typically moves a centre by 0.1 eV, or by 0.3 for an early metal's d and 0.7 for a metal's p."}, "notes": ["Our DFT code projects the states on free atoms' orbitals, made orthogonal by Löwdin's method, and our own script averages over energy, so counts and shares are approximate.", "A shell's centre is the mean energy of the middle 80% of its filled states, over all its element's atoms, and its marks are the means around their 10% and 90% points. Its count includes its share of the bonds, so a formally empty shell has one too.", "Energies are from the Fermi level, and states are counted down to −12 eV, or −17 for Y 4d and Al 3p. A shell may have gaps between its marks, so its centre is a mean and needn't be a level. Weight in a distant band can pull a mark far out, and the centre too.", "Densities of states are of both spins, and are converged to about 5%, except beside narrow peaks and in dips. Those at the Fermi level are averaged over about 0.1 eV, so beside a steep edge they take in its tail.", "The rest of the states lies in shells that aren't named, such as most elements' outer s, or in no orbital, as between the atoms. Most metals' empty p shells aren't projected on, so their neighbours' counts and shares take in part of that weight.", "The d shell of Y is wide enough to take in part of the neighbours' states, so its weight in the filled states and at the Fermi level can be too high.", "The remaining notes are on the crystal's structure and ground state.", "r²SCAN puts the magnetic metals Cr, Fe and Co too low in energy beside many of their compounds, so one that has been made can seem unstable, most of all where that element is among its competing phases."], "caution": "The crystal's structure or ground state is in some doubt; see the notes after the results.", "values": {"filled_shells": {"Y 4d": {"electrons_per_atom": 2.0, "centre_eV": -2.26, "lower_mark_eV": -5.5, "upper_mark_eV": -0.4}, "Co 3d": {"electrons_per_atom": 8.0, "centre_eV": -1.46, "lower_mark_eV": -2.9, "upper_mark_eV": -0.5}, "Al 3p": {"electrons_per_atom": 2.3, "centre_eV": -2.67, "lower_mark_eV": -6.0, "upper_mark_eV": -0.6}}, "states_at_the_fermi_level_per_eV_per_atom": 0.18, "mean_states_per_eV_per_atom_in_ranges_from_the_fermi_level": {"−1.5 to 0 eV": 1.5, "−0.3 to 0 eV": 0.67, "0 to 0.3 eV": 0.13, "0 to 1.5 eV": 0.59}, "shares_at_the_fermi_level_percent": {"Co 3d": 47, "Al 3p": 25, "Y 4d": 19, "the rest": 10}, "states_at_the_fermi_level_per_eV_per_atom_of_its_element": {"Y 4d": 0.17, "Co 3d": 0.21, "Al 3p": 0.11}}, "structure": {"cell": {"a": 4.068, "c": 19.588}, "sites": [["Y", "4e", 0, 0, 0.1345], ["Co", "4d", 0, 0.5, 0.25], ["Co", "4e", 0, 0, 0.4332], ["Al", "4c", 0, 0.5, 0], ["Al", "4e", 0, 0, 0.3087]], "relaxed_in": "r²SCAN", "starting_structure": "a calculated one from the Alexandria database"}, "ground_state": {"method": "r²SCAN", "program": "our DFT code", "energy_above_hull_meV_per_atom": 113, "magnetic_order": "antiferromagnetic"}, "notes_on_the_results": {"notes": ["Within 1.5 eV of the Fermi level the density of states, per eV and atom and averaged over about 0.1 eV, is highest (2.58) at −0.90 eV. It stays above half of that from −1.18 to −0.33 eV. Within 1.5 eV of the Fermi level it is lowest (0.12) at +0.10 eV.", "The remaining notes are on the crystal's structure and ground state.", "Only some starts reach its moments, and DFT often gives such a metal moments that the real one lacks, so this one's may not be real."]}, "run_times": {"this_property": ["Our DFT code, r²SCAN single point with density of states (20 atoms, 294 k-points, 12×12×12 k-mesh for the density of states, spin-polarised): 4.4 min on 16 vCPUs (Intel Xeon)."]}}